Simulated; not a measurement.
{"formula": "Hf6Co23", "space_group": "Fm-3m", "property": "magnetocrystalline anisotropy and orbital moments", "method": {"name": "r²SCAN with spin–orbit coupling, by second variation with a local stand-in for r²SCAN's exchange–correlation kernel in the spins' response", "program": "dft", "known_error": "We haven't tested its orbital moments against measurements."}, "notes": ["Orbital moments are means over a site's atoms, within atomic spheres, in second variation, and positive where parallel to the atom's spin.", "The finest k-mesh has 125 points, with 202 empty bands and a smearing of 0.1 eV.", "An element's sites are numbered as they come in the structure.", "The remaining notes are on the crystal's structure and ground state.", "r²SCAN can give a metal moments that are too large, or that the real one lacks, and can choose the wrong order."], "structure": {"cell": {"a": 11.414}, "sites": [["Hf", "24e", 0.2902, 0, 0], ["Co", "4a", 0, 0, 0], ["Co", "24d", 0, 0.25, 0.25], ["Co", "32f", 0.1218, 0.1218, 0.1218], ["Co", "32f", 0.3265, 0.3265, 0.3265]], "relaxed_in": "r²SCAN", "starting_structure": "a calculated one from the Materials Project"}, "values": {"anisotropy_constant_MJ_per_m3": null, "spin_magnetisation_T": 1.04, "orbital_moments_μB": {"spins along a": {"Hf": -0.022, "Co1": 0.07, "Co2": 0.087, "Co3": 0.08, "Co4": 0.06}}}, "measured": ["Measured: saturation moment per atom 0.523 μB (Th6Mn23 type)."], "ground_state": {"method": "r²SCAN", "program": "dft", "energy_above_hull_meV_per_atom": 0, "magnetic_order": "ferromagnetic"}, "notes_on_the_results": {"notes": ["Spin–orbit coupling is added to the collinear state by second variation. In r²SCAN the spin moments within atomic spheres are Hf −0.27, Co1 2.15, Co2 1.90, Co3 1.69, Co4 1.51 μB.", "The crystal and its order are cubic, so to second order in the coupling no direction is favoured. The fourth-order constant that is left isn't calculated. In a metal it is usually some hundredths of a MJ/m³, but can be much more where an atom has a large orbital moment."]}, "run_times": {"this_property": ["r²SCAN single point with force-theorem magnetic anisotropy (29 atoms, 5×5×5 k-mesh, spin-polarised): 3.3 min on 16 vCPUs (Intel Xeon)."]}}